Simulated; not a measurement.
{"formula": "C18H16N2", "space_group": "P-1", "property": "band gap under pressure", "method": {"name": "r²SCAN+rVV10, from cells of slightly less and more volume with the shape and atoms relaxed, at 0 K", "program": "dft", "known_error": "In our tests of r²SCAN on nine mostly stiff crystals without moments, the gap's dE/d ln V was on average 1.0 eV from the measured one and its dE/dP 7 meV per GPa, though a soft crystal's error per GPa can be many times that."}, "notes": ["Its molecules, chains or layers are only weakly bound to one another, so the modulus, and any slope per GPa, is rough.", "The remaining notes are on the crystal's structure and ground state.", "In a crystal of molecules, the gap in r²SCAN+rVV10 was typically 35 to 45% narrower than by G₀W₀ in our tests."], "caution": "Some of these results are doubtful; see the notes after them.", "structure": {"cell": {"a": 5.02, "b": 11.614, "c": 12.114, "alpha": 109.88, "beta": 100.35, "gamma": 101.22}, "sites": [["C", "2i", 0.0292, 0.0808, 0.4089], ["C", "2i", 0.0558, 0.1855, 0.2759], ["C", "2i", 0.0888, 0.7437, 0.6355], ["C", "2i", 0.1057, 0.813, 0.5475], ["C", "2i", 0.1205, 0.2061, 0.176], ["C", "2i", 0.126, 0.0861, 0.3043], ["C", "2i", 0.1727, 0.4246, 0.904], ["C", "2i", 0.216, 0.314, 0.9366], ["C", "2i", 0.2575, 0.1275, 0.1071], ["C", "2i", 0.2651, 0.0078, 0.2356], ["C", "2i", 0.2978, 0.4243, 0.8047], ["C", "2i", 0.3107, 0.5082, 0.7451], ["C", "2i", 0.3307, 0.0294, 0.1368], ["C", "2i", 0.382, 0.2479, 0.8512], ["C", "2i", 0.4198, 0.3232, 0.7732], ["C", "2i", 0.4273, 0.6106, 0.3771], ["C", "2i", 0.4424, 0.695, 0.3185], ["C", "2i", 0.45, 0.4902, 0.6542], ["H", "2i", -0.0054, 0.7509, 0.4531], ["H", "2i", 0.0307, 0.3569, 0.4124], ["H", "2i", 0.014, 0.2502, 0.9264], ["H", "2i", 0.0672, 0.2823, 0.152], ["H", "2i", 0.2149, 0.5859, 0.7708], ["H", "2i", 0.2699, 0.148, 0.7954], ["H", "2i", 0.298, 0.746, 0.6831], ["H", "2i", 0.322, 0.8525, 0.5479], ["H", "2i", 0.3069, 0.142, 0.0285], ["H", "2i", 0.3204, 0.9327, 0.2607], ["H", "2i", 0.3293, 0.3498, 0.0327], ["H", "2i", 0.3173, 0.6226, 0.4478], ["H", "2i", 0.3468, 0.7731, 0.3439], ["H", "2i", 0.4387, 0.9701, 0.0819], ["H", "2i", 0.4131, 0.7492, 0.0966], ["H", "2i", 0.4667, 0.5553, 0.6077], ["N", "2i", 0.052, 0.5098, 0.9537], ["N", "2i", 0.0558, 0.994, 0.4507]], "relaxed_in": "r²SCAN+rVV10", "starting_structure": "a measured one from the Crystallography Open Database"}, "values": {"gap_slope_with_pressure_meV_per_GPa": -132, "gap_slope_with_log_volume_eV": 1.63, "least_direct_gap_slope_with_log_volume_eV": 0.98, "hydrostatic_bulk_modulus_GPa": 12.4}, "ground_state": {"method": "r²SCAN+rVV10", "program": "dft", "energy_above_hull_meV_per_atom": 180, "band_gap_eV": 2.22, "magnetic_order": "none"}, "notes_on_the_results": {"notes": ["With 2% less and more volume (steps of 0.02 in ln V), and the shape and atoms relaxed, the pressure changes by +0.27 and −0.23 GPa, which is a bulk modulus of 12.4 GPa. Each 1% of volume changes a by 0.37%, b by 0.33% and c by 0.21%, and the angles too.", "The r²SCAN+rVV10 gap changes by −34 meV when squeezed and by +32 meV when stretched, so dE/d ln V is 1.63 eV and dE/dP is −131.6 meV per GPa.", "The least direct gap changes by −21 meV when squeezed and by +18 meV when stretched, so its dE/d ln V is 0.98 eV and its dE/dP is −79.0 meV per GPa.", "A slope of under 1 eV in the volume is within the method's error, so even its sign is unsure.", "The remaining notes are on the crystal's structure and ground state.", "Its volume ends 6% smaller than in the measured structure from which it began. The calculation leaves out thermal and zero-point expansion."]}, "run_times": {"this_property": ["r²SCAN+rVV10 relaxation in a fixed cell, 11 runs (72 atoms, 72 k-points): from 48 s (1 step) to 2.9 min (7 steps) on 16 vCPUs (Intel Xeon), summing to 20 min.", "r²SCAN+rVV10 single point with band energies, 3 runs (72 atoms, 16 k-points, bands at 51 k-points): 33 to 38 s each on 16 vCPUs (Intel Xeon), summing to 1.8 min.", "Together these used 5.7 vCPU-hours."]}}